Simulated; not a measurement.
{"formula": "Ag2BeSnSe4", "space_group": "I-42m", "property": "point defect", "of": {"defect": "Sb on Sn's site"}, "method": {"name": "r²SCAN+rVV10 supercell at one k-point, searched from several starting structures in PBEsol, corrected for its size, and set against HSE06's band edges", "program": "VASP 6.6.1, with our DFT code for the band edges and the permittivity, and pydefect 0.10.1 for the correction"}, "notes": ["Charges from +1 to −1 were calculated, in a supercell of 48 atoms whose images lie 10.8 Å apart. There, at one mean-value k-point, away from Γ, VASP relaxed eight defect structures with PBEsol, and then, with r²SCAN+rVV10, the best at each charge that the defect held. A relaxation stops, often at its first step in the second functional, once it is predicted to gain under 4 meV more in the first or 8 meV in the second, and that gain is counted. One that runs out of steps may have up to 50 meV left. The size correction (after Kumagai and Oba) uses a static permittivity of 9.5 to 12.0 by axis, from our DFT code's perturbation theory with r²SCAN. That functional gives this crystal a direct gap of only 0.19 eV, so the permittivity is a rough one, from a coarse k-mesh that avoids the points of high symmetry.", "Only the nearest neighbours are listed, so longer bonds may be left out.", "The remaining notes are on the crystal's structure and ground state.", "The ground state's two gaps alone don't show whether spin–orbit coupling has inverted the bands.", "r²SCAN+rVV10 puts Cu's and Ag's filled d levels too high, so such a compound's gap is typically 0.6 to 1.1 eV too narrow, and can close."], "caution": "Some of these results are doubtful; see the notes after them.", "values": {"host_band_gap_eV": 0.72, "stable_charges": [0, -1], "further_charges_may_be_stable": true, "transition_levels": [{"charges": "0/-1", "above_valence_band_eV": null, "below_conduction_band_eV": null}], "formation_energy_with_fermi_level_at_valence_band_top_eV": {"0": null, "-1": 1.18}, "formation_energy_with_fermi_level_in_mid_gap_eV": 0.82, "growth_for_these_energies": {"favours_the_defect": "most", "chemical_potentials_from_elements_at_0_K_eV": {"Sb": -0.66, "Sn": -1.24}, "in_equilibrium_with": ["the phases into which the crystal would decompose, in its place", "solid SnSe₂ from the Materials Project", "solid Ag₈SnSe₆ from the Materials Project", "solid AgSe₂ (structure by analogy)", "solid AgSbSe₂ (structure by analogy)"]}, "unpaired_electrons": {"0": 1, "-1": 0}}, "structure": {"cell": {"a": 5.52, "c": 12.643}, "sites": [["Ag", "4d", 0, 0.5, 0.25], ["Be", "2a", 0, 0, 0], ["Sn", "2b", 0, 0, 0.5], ["Se", "8i", 0.2254, 0.2254, 0.1116]], "relaxed_in": "r²SCAN+rVV10", "starting_structure": "a calculated one, made by putting other elements into a structure from the Materials Project or the Crystallography Open Database and relaxing it with the learned potential PET-OMat"}, "ground_state": {"method": "r²SCAN+rVV10", "program": "our DFT code", "energy_above_hull_meV_per_atom": 54, "magnetic_order": "none"}, "notes_on_the_results": {"notes": ["Aligned by the mean electrostatic potential, HSE06's valence-band top lies 0.35 eV below r²SCAN+rVV10's, and its conduction-band bottom 0.22 eV above r²SCAN+rVV10's, whose gap is 0.15 eV with the supercell's settings. These values leave out spin–orbit coupling, which narrows the ground state's gap by 0.06 eV. Unless it is said below, a deep level stays put while those edges move, so its depth changes by that edge's shift.", "At a charge of 0 the hole has a wide orbital made of the band's own states, so that hole's energy is counted from the valence-band top, and moves with it from r²SCAN to HSE06. It isn't clear whether one of its orbitals shifts with a band edge from r²SCAN to HSE06, which leaves its acceptor level (between 0.15 and 0.51 eV above the valence-band top) unsettled.", "At a charge of 0, with one unpaired electron and 64% of the atoms' spin on four Se and one Sb, it has 4 Se at 2.65 to 2.70 Å, where Sn had 4 Se at 2.57 Å. At a charge of −1, it has 4 Se at 2.71 to 2.75 Å, where Sn had 4 Se at 2.57 Å.", "These energies put the crystal 54 meV per atom above its competing phases of other formulas, so it is taken as level with them, which narrows the chemical potentials' range or fixes them.", "At a charge of 0 the defect can capture an electron from the conduction-band bottom, which frees 0.57 eV. Its luminescence isn't settled, since its level (0/−1) turns on whether one of its orbitals moves with a band edge, which is in doubt, so these numbers are only for information. The atoms then move, by 2.1 amu^½ Å in mass-weighted distance, and give 0.11 eV to phonons, so the emission peaks at 0.46 eV. Of that relaxation, 0.03 eV is the correction for the cell's size, mostly for the ions' polarisation beyond it. The motion and its forces are only those within the cell. They relax too little within the cell for the phonons' energy to be told from noise, but by a classical estimate the band is 0.18 eV wide at half its height at 300 K. As it came, that energy is 27 meV, for a Huang–Rhys factor of 4.3, which is only for information. The two states' parabolas cross 0.46 eV up, which is the classical barrier to capture without light. Any error in HSE06's gap passes into these energies.", "By a count of its electrons it could be a donor, but no run at a positive charge gave a state that is counted. r²SCAN's valence band lies above HSE06's, and may cover a donor level. So any level near that band may be wrong, and a positive charge may be stable.", "These numbers aren't settled, and are only for information. With the Fermi level at the valence-band top, the formation energy came out at 1.03 eV at a charge of 0. Counted from the valence-band top, the runs put the level (0/−1) at 0.15 eV.", "No growth is in equilibrium with so unstable a crystal. Its own atoms' chemical potentials are on average 0.05 eV higher than those that are used, and one element's may be many times that, which would shift the formation energies, but not the levels."], "on_the_method": {"known_error": "Twenty donors' levels were 0.15 eV from measured ones on average, but the seven deeper than 0.1 eV were 0.4 off and the worst 1.4; formation energies were 0.5 eV off for Schottky and Frenkel pairs, nearly all in halides, and a like calculation of neutral oxygen vacancies was 0.8 eV off."}}, "run_times": {"this_property": ["Our DFT code, r²SCAN single point, 2 runs (8 atoms): 7 s (75 k-points) and 14 s (200 k-points) on 4 vCPUs (AMD EPYC).", "Our DFT code, r²SCAN single point with band energies, 3 runs (8 atoms, 147 k-points): from 9 s (bands at 3 k-points) to 18 s (bands at 70 k-points) on 4 vCPUs (AMD EPYC), summing to 37 s.", "Our DFT code, HSE06 single point with band energies, 2 runs (8 atoms, 75 k-points): 51 s (bands at 1 k-point) and 80 s (bands at 3 k-points) on 16 vCPUs (AMD EPYC).", "Our DFT code, HSE06 single point (8 atoms, 75 k-points): 19 s on 16 vCPUs (AMD EPYC).", "Our DFT code, r²SCAN single point with band energies (8 atoms, 147 k-points, bands at 4 k-points): 10 s on 4 vCPUs (Intel Xeon 6975P-C).", "Our DFT code, r²SCAN DFPT permittivity and Born charges with their ground state (8 atoms, 75 k-points): 32 min on 4 vCPUs (Intel Xeon Platinum 8124M).", "Our DFT code, r²SCAN DFPT Γ-point phonons with their ground state (8 atoms, 75 k-points): 54 min on 4 vCPUs (Intel Xeon 6975P-C).", "pydefect, finite-size charge corrections, 9 runs: 2 to 3 s each on 4 vCPUs (AMD EPYC), summing to 19 s.", "Its runs, timed or not, include those on the perfect crystal, and any on an element, but not those behind its hull of competing phases."]}}